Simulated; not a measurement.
{"formula": "C10H5ClF2N2OS", "space_group": "P-1", "property": "refractive index and optical absorption", "method": {"name": "r²SCAN+rVV10 by independent particles, moved to HSE06's gap, without excitons, local fields, phonons or spin–orbit coupling", "program": "dft", "known_error": "In our tests on three crystals of molecules or rare-gas atoms the refractive index was 6 to 9% too high, partly because their relaxed cells are denser than the measured ones."}, "notes": ["Local fields, which are strong in a molecule or a molecular ion, would lower the index most along its bonds, and can halve the birefringence, though they hardly changed a carbonate's.", "The onsets rest on HSE06's gap, which is too narrow in such crystals, and leave out excitons, which lower a real edge and so take back much of that error, or reverse it. In our two tests, that gap lay 0.3 and 0.4 eV above the measured edge of absorption.", "Coordinates of k are in the reciprocal axes of the conventional cell.", "The remaining notes are on the crystal's structure and ground state.", "In a crystal of molecules, the gap in r²SCAN+rVV10 was typically 35 to 45% narrower than by G₀W₀ in our tests."], "values": {"refractive_index_at_long_wavelengths": 1.84, "electronic_permittivity": 3.4, "refractive_index_at_589_nm": 1.91, "refractive_index_at_589_nm_by_polarisation": {"at 14° from b": 1.57, "at 36° from a": 1.93, "at 53° from c": 2.18}, "birefringence_at_long_wavelengths": 0.52, "birefringence_at_589_nm": 0.613, "abbe_number": 16, "onset_of_direct_absorption_at_1_per_μm_eV": 3.72, "onset_above_band_gap_eV": 0.07, "onset_of_direct_absorption_at_10_per_μm_eV": 3.82, "direct_absorption_at_589_nm_per_μm": 0, "efficiency_of_an_ideal_solar_cell_0.5_μm_thick_by_direct_absorption_percent": 0.5}, "structure": {"cell": {"a": 6.862, "b": 6.93, "c": 11.973, "alpha": 101.16, "beta": 98.58, "gamma": 111.6}, "sites": [["C", "2i", 0.0265, 0.2063, 0.3471], ["C", "2i", 0.0986, 0.2384, 0.9777], ["C", "2i", 0.1006, 0.3714, 0.0807], ["C", "2i", 0.1477, 0.8487, 0.6056], ["C", "2i", 0.1942, 0.3496, 0.5346], ["C", "2i", 0.2719, 0.1878, 0.9629], ["C", "2i", 0.2829, 0.4542, 0.1724], ["C", "2i", 0.3381, 0.4925, 0.7422], ["C", "2i", 0.4504, 0.2738, 0.0563], ["C", "2i", 0.4622, 0.407, 0.163], ["H", "2i", 0.0359, 0.5902, 0.9098], ["H", "2i", 0.0222, 0.1689, 0.2548], ["H", "2i", 0.2702, 0.0842, 0.8824], ["H", "2i", 0.2861, 0.5603, 0.2527], ["H", "2i", 0.5155, 0.5319, 0.6133], ["O", "2i", 0.1562, 0.4346, 0.7603], ["N", "2i", 0.2209, 0.3198, 0.4272], ["N", "2i", 0.3656, 0.4579, 0.6302], ["S", "2i", 0.0716, 0.7578, 0.4536], ["Cl", "2i", 0.4143, 0.9841, 0.6786], ["F", "2i", 0.0786, 0.8483, 0.1109], ["F", "2i", 0.3839, 0.7791, 0.9572]], "relaxed_in": "r²SCAN+rVV10", "starting_structure": "a measured one from the Crystallography Open Database"}, "ground_state": {"method": "r²SCAN+rVV10", "program": "dft", "energy_above_hull_meV_per_atom": 291, "magnetic_order": "none"}, "notes_on_the_results": {"notes": ["Every transition is moved up by 0.76 eV, which makes the least direct gap 3.65 eV, as in HSE06. That is also its band gap.", "The transition across r²SCAN+rVV10's least direct gap, at the zone-boundary point k = (0.5, 0, 0), is forbidden or nearly so: its Kane energy 2|p|²/m is under 0.01 eV. The first transition at that point whose mean Kane energy is 1 eV or more lies 0.55 eV higher.", "Some polarisation reaches 1 per μm at 3.70 eV, and at 4.71 eV all of them do, a spread of 1.01 eV. The first polarisation lies at 45° from c and the last at 20° from b, 85° apart.", "Up to 11 eV, the mean ε₂, smoothed by 0.1 eV, has peaks of 3.6 at 4.2 eV, 3.4 at 6.2 eV and 1.9 at 7.8 eV.", "The remaining notes are on the crystal's structure and ground state.", "Its volume ends 8% smaller than in the measured structure from which it began. The calculation leaves out thermal and zero-point expansion."]}, "run_times": {"this_property": ["HSE06 single point with band energies (44 atoms, 24 k-points, bands at 4 k-points): 31 s on 32 vCPUs (AMD EPYC).", "r²SCAN+rVV10 single point with independent-particle optics (44 atoms, 48 k-points, 204 bands, k·p interpolation between the k-points): 34 s on 16 vCPUs (AMD EPYC).", "r²SCAN+rVV10 single point with independent-particle optics (44 atoms, 48 k-points, 1 k-point for the optics, 65 empty bands): 36 s on 16 vCPUs (AMD EPYC).", "Together these used 35 vCPU-minutes."]}}